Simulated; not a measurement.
{"formula": "Sc3CoAg", "space_group": "Fmmm", "property": "Bader charges", "method": {"name": "r²SCAN, with Bader's analysis of the density", "program": "our DFT code", "known_error": "In our tests on over 100 crystals, our DFT code's and VASP's mean charges of an element differed by 0.01 e in the median, and by about 0.3 e at most, in perchlorates, where our DFT code's match a calculation with all the electrons."}, "notes": ["Sites are numbered by element in the order of the structure's list, and are given only where an element's atoms differ by 0.05 e or more.", "A Bader charge is not an oxidation state: in a salt it's usually smaller, and in an alloy it also counts how the atoms share the space.", "Our own script averages the atoms' charges, and gives any maximum of the density on a bond between two like atoms of a non-metal or metalloid to those atoms.", "Electrons between the atoms, as in an electride, count as an atom's unless the density has a maximum there.", "The remaining notes are on the crystal's structure and ground state.", "r²SCAN puts the magnetic metals Cr, Fe and Co too low in energy beside many of their compounds, so one that has been made can seem unstable, most of all where that element is among its competing phases."], "caution": "The crystal's structure or ground state is in some doubt; see the notes after the results.", "values": {"mean_charges_e": {"Sc": 1.36, "Co": -2.41, "Ag": -1.66}, "charges_of_unlike_sites_e": {"Sc1": 1.42, "Sc2": 1.33}, "mean_basin_volumes_Å3": {"Sc": 13.1, "Co": 27.2, "Ag": 30.5}}, "structure": {"cell": {"a": 5.851, "b": 9.012, "c": 14.705}, "sites": [["Sc", "8i", 0, 0, 0.1998], ["Sc", "16m", 0, 0.1924, 0.3905], ["Co", "8f", 0.25, 0.25, 0.25], ["Ag", "8g", 0.2224, 0, 0]], "relaxed_in": "r²SCAN", "starting_structure": "a calculated one from the Alexandria database"}, "ground_state": {"method": "r²SCAN", "program": "our DFT code", "energy_above_hull_meV_per_atom": 76, "magnetic_order": "antiferromagnetic"}, "notes_on_the_results": {"notes": ["The remaining notes are on the crystal's structure and ground state.", "DFT often gives a metal weak moments that the real one lacks, so this one's may not be real."]}, "run_times": {"this_property": ["Our DFT code, r²SCAN single point with Bader charges, 2 runs (20 atoms, 252 k-points, spin-polarised): 2.4 to 5.2 min each on 16 vCPUs (AMD EPYC)."]}}